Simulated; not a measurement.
{"formula": "HfZrCN", "space_group": "R3m", "property": "surface energy and work function", "of": {"face": "(1 0 -1 1)", "terminations": ["N, with Hf at 0.70 Å beneath it as cut", "Zr, with C at 0.69 Å beneath it as cut"]}, "method": {"name": "r²SCAN on a slab", "program": "dft", "known_error": "In our r²SCAN tests, work functions were 0.2 eV too low on average and up to 0.7 (37 faces of 16 crystals), and five elements' mean surface energies within 21% of measurement; compounds' are untested."}, "notes": ["The surface stress is rough: in our test on one face of a metal, it went from 0.8 to 1.9 N/m with the mesh and the thickness.", "The cut breaks 17.0 Hf–Zr (3.24 to 3.30 Å), 11.3 Hf–Hf (3.26 Å), 11.3 Zr–N (2.34 Å), 11.3 Zr–Zr (3.26 Å), 5.7 Hf–C (2.28 Å), 5.7 Hf–N (2.30 Å) and 5.7 Zr–C (2.31 Å) bonds per nm², for the two new faces together.", "The slab's two sides differ, so its energy and stress are their means, and any pair of numbers is in the order of the terminations.", "The slab is bare and stoichiometric. A learned potential (PET-OMat) chose its cut and starting positions, from which r²SCAN relaxed it, with its middle held. A reconstruction may have been missed, and no other thickness was tried.", "The values leave out spin–orbit coupling."], "values": {"mean_surface_energy_J_per_m2": 2.82, "work_function_eV": [4.48, 3.09], "mean_tensile_surface_stress_averaged_over_directions_N_per_m": -0.3, "outer_atoms_move_out_from_slab_middle_A": [{"N": -0.31}, {"Zr": -0.15}]}, "structure": {"cell": {"a": 3.264, "c": 16.015}, "sites": [["Hf", "3a", 0, 0, 0], ["Zr", "3a", 0, 0, 0.4977], ["C", "3a", 0, 0, 0.7473], ["N", "3a", 0, 0, 0.2506]], "relaxed_in": "r²SCAN", "starting_structure": "a calculated one from the Materials Project", "slab": {"atoms": 24, "thickness_A": 16.7, "surface_cell": {"a": 3.26, "b": 5.66, "gamma": 106.8}}}, "ground_state": {"method": "r²SCAN", "program": "dft", "energy_above_hull_meV_per_atom": 8, "magnetic_order": "none"}, "notes_on_the_results": {"notes": ["Another cut of this face gives 2.81 J/m², as the mean of its two sides.", "Another cut of this face gives 2.62 J/m², as the mean of its two sides."]}, "run_times": {"this_property": ["The learned potential PET-OMat, first guess at the structure, which DFT may not use (4 atoms): 7 s on 4 vCPUs (Intel Xeon).", "The learned potential PET-OMat, screening and relaxations of candidate slabs, 3 runs (at most 112 atoms): from 19 s (1 face) to 2.4 min (13 faces) on 16 vCPUs, summing to 3.1 min.", "r²SCAN relaxation in a fixed cell (28 atoms, 72 k-points, cell with vacuum, 6 steps): 4.4 min on 4 vCPUs (Intel Xeon Platinum 8488C).", "r²SCAN relaxation in a fixed cell, 5 runs (cell with vacuum): from 14 s (12 atoms, 144 k-points, 5 steps) to 5.2 min (48 atoms, 42 k-points, 6 steps) on 16 vCPUs, summing to 8.4 min.", "r²SCAN single point, 7 runs: from 26 s (8 atoms, 2,160 k-points) to 3.8 min (48 atoms, 90 k-points, cell with vacuum) on 16 vCPUs, summing to 12 min.", "r²SCAN single point, 4 runs: from 41 s (4 atoms, 3,757 k-points) to 2.6 min (4 atoms, 4,080 k-points) on 4 vCPUs, summing to 6.6 min.", "Together these used 7.0 vCPU-hours.", "These runs were for 6 cuts of its faces together."]}}